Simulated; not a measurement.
{"formula": "BaCuBSe3", "space_group": "C2/m", "property": "refractive index and optical absorption", "method": {"name": "r²SCAN+rVV10 by independent particles, moved to HSE06's gap, without excitons, local fields, phonons or spin–orbit coupling", "program": "dft", "known_error": "In our tests on 54 crystals with direct gaps over 1.2 eV, it missed the refractive index measured below the gap by 3% on average, while Abbe numbers were about a quarter too high, and absorption near the edge was often only half the measured."}, "notes": ["Local fields, which are strong in a molecule or a molecular ion, would lower the index most along its bonds, and can halve the birefringence.", "The onsets share the error of HSE06's gap. In our tests on 80 compounds of Cu or Ag, HSE06 missed the measured gap by 0.35 eV on average, and was usually too narrow.", "Coordinates of k are in the reciprocal axes of the conventional cell.", "The remaining notes are on the crystal's structure and ground state.", "r²SCAN+rVV10 puts Cu's and Ag's filled d levels too high, so such a compound's gap is typically 0.6 to 1.1 eV too narrow, and can close."], "structure": {"cell": {"a": 11.846, "b": 6.871, "c": 8.012, "beta": 116.93}, "sites": [["Ba", "4i", 0.2052, 0, 0.7241], ["Cu", "4g", 0, 0.1913, 0], ["B", "4i", 0.4546, 0, 0.2543], ["Se", "4i", 0.2742, 0, 0.1712], ["Se", "8j", 0.053, 0.255, 0.3061]], "relaxed_in": "r²SCAN+rVV10", "starting_structure": "a calculated one from the Alexandria database"}, "values": {"refractive_index_at_long_wavelengths": 2.53, "electronic_permittivity": 6.42, "refractive_index_at_589_nm": 2.71, "refractive_index_at_589_nm_by_polarisation": {"at 13° from c": 2.45, "along b": 2.88, "at 14° from a": 2.86}, "birefringence_at_long_wavelengths": 0.393, "birefringence_at_589_nm": 0.429, "abbe_number": null, "onset_of_direct_absorption_at_1_per_μm_eV": 1.61, "onset_above_band_gap_eV": 0.0, "onset_of_direct_absorption_at_10_per_μm_eV": 2.99, "direct_absorption_at_589_nm_per_μm": 7.1, "efficiency_of_an_ideal_solar_cell_0.5_μm_thick_by_direct_absorption_percent": 30.0}, "ground_state": {"method": "r²SCAN+rVV10", "program": "dft", "energy_above_hull_meV_per_atom": 83, "magnetic_order": "none"}, "notes_on_the_results": {"notes": ["Every transition is moved up by 0.64 eV, which makes the least direct gap 1.60 eV, as in HSE06. That is also its band gap.", "The transition across r²SCAN+rVV10's least direct gap, at a point near k = (0.42, 0, −0.21), is weak: its Kane energy 2|p|²/m is 0.73 eV, as a mean over polarisations. The first transition at that point whose mean Kane energy is 1 eV or more lies 2.54 eV higher.", "Some polarisation reaches 1 per μm at 1.60 eV, and at 2.54 eV all of them do, a spread of 0.94 eV. The first polarisation lies along b and the last at 6° from c, 90° apart.", "Up to 9 eV, the mean ε₂, smoothed by 0.1 eV, has peaks of 1.9 at 2.2 eV, 7.5 at 5.8 eV and 6.3 at 8.3 eV.", "Light of 589 nm lies above the direct gap, so the index there is the real part of a complex one, which we haven't tested and which can change fast with the wavelength. The mean index doesn't rise from 656 nm to 486, where it is 2.73 and 2.69, so it has no Abbe number.", "Sunlight (AM1.5G) offers 25.3 mA/cm² above the band gap of 1.60 eV, of which a film 500 nm thick on a mirror, with no reflection at its front, absorbs 24.9. With only the radiative loss of a perfect absorber with that gap, a film's efficiency would be 30.0%."]}, "run_times": {"this_property": ["HSE06 single point with band energies (12 atoms, 60 k-points, bands at 5 k-points): 33 s on 16 vCPUs (AMD EPYC).", "r²SCAN+rVV10 single point with independent-particle optics (12 atoms, 5×5×5 k-mesh, 144 bands, k·p interpolation between the k-points): 36 s on 16 vCPUs (AMD EPYC).", "r²SCAN+rVV10 single point with independent-particle optics (12 atoms, 5×5×5 k-mesh, 1 k-point for the optics, 29 empty bands): 21 s on 16 vCPUs (AMD EPYC).", "Together these used 24 vCPU-minutes."]}}